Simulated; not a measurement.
{"material": "Sr3Ir4Sn4", "space_group": "I-43m (217)", "method": "Plane-wave PAW DFT in our DFT code, on a perfect, fully ordered crystal, which may really be disordered, or stable only at another pressure or temperature. The main method, r²SCAN, relaxed it at 0 K within its space group, and searched its primitive cell for a lower electronic or magnetic state. Its Fermi surface is in r²SCAN, PBEsol, LAK (the meta-GGA of Lebeda, Aschebrock and Kümmel), HSE06 and r²SCAN with spin–orbit coupling, all from that structure and any moments, with no further search. Spin–orbit coupling is left out unless it's named. The interpolated bands were cut into sheets at a row of energies, for a thermal mean at 295 K, and Chambers's formula was summed over the electrons' semiclassical orbits on them, without magnetic breakdown. Except in any section on phonons, the scattering isn't calculated. Every state is assumed to have either the same mean free path λ or the same relaxation time, whose size then cancels from the weak-field Hall coefficient. In r²SCAN with spin–orbit coupling the sheets are the program's coarser ones, since the run with the usual ones failed. The Hall tensors for assumed scattering in r²SCAN with spin–orbit coupling, at 295 K, and any bands' parts of them, come instead from further runs, in which our own code summed the weak-field limit of Chambers's formula over the sheets' triangles, with no orbits. Those sheets were cut at the usual accuracy.", "definitions": "The Hall tensor R is that of E = (R B) × J, and is negative for electrons. Its mean is a third of its trace. The Hall density is 1/|eR|, from that mean, and counts the carriers only for a single round pocket. ρλ is the resistivity times an equal path, and its mean is that of the mean conductivity. The Hall mobility is the size of the mean R over the mean resistivity, so in an anisotropic metal it mixes directions. It's left out where the anisotropy is extreme, or puts it above the mobility for every choice of axes. The ballistic conductance is per area of the named plane. x lies along a, y in the plane of a and b, and z at right angles to both.", "tests": "Our tests, as shares of a Hall tensor's largest component (or of 0.5e-10 m³/C, if that is more), for assumed scattering: in the main method, finer meshes and sheets moved about 4,000 metals' tensors at 0 K by a median 0.3%, about one in 100 by over 10%, and the worst by 56%. Our own sum over the triangles stands in for the orbits where the usual sheets failed, where ρλ differs over tenfold between directions, or where the tensors at 0 and 295 K lie very far apart. In PBEsol, VASP with BoltzTraP2 repeated 131 cells of up to 8 atoms within a median 2.5% for equal paths and 5% for equal times, though a tenth were over about 20% off, and the worst 73%. The finer settings moved the mean transverse magnetoresistance at 100 T nm by a median 0.3% of itself and up to 20%, where it's over 0.001%. HSE06's k-mesh is twice as coarse as the others', and neither it nor the phonons' meshes were tested.", "lab_check": "Our Hall coefficients missed their lab check, which was fixed beforehand for equal paths. In 15 nonmagnetic compounds at room temperature, two of them silicides and none an aluminide, the main method's differed from the measured ones by a median 59%, with one sign wrong, and 5 of 14 elements' signs were wrong too. For equal times the compounds' differed by 57%, with no sign wrong. With the phonons' own scattering they differed by 39%, with no sign wrong, in the 14 that gave a value. Most of the measurements are of films or were read off figures, and three doubtful ones were left out. Other studies of three of our worst misses, which we looked for only afterwards, differ from those used by up to tenfold and lie nearer to ours, so these figures may overstate our errors up to twofold.", "doubts": ["Some of these results are doubtful; see the notes after them."], "with_the_phonons'_scattering": "Its phonons weren't calculated, so its stability is unchecked too.", "Hall_coefficient_at_295_K_for_assumed_scattering_1e-10_m3_C": {"r²SCAN": {"equal_mean_free_paths": 1.13, "equal_relaxation_times": -15.4}, "PBEsol": {"equal_mean_free_paths": 1.5, "equal_relaxation_times": -13.0}, "LAK": {"equal_mean_free_paths": 1.69, "equal_relaxation_times": -14.3}, "HSE06": {"equal_mean_free_paths": -1.15, "equal_relaxation_times": -15.0}, "r²SCAN with spin–orbit coupling": {"equal_mean_free_paths": 3.55, "equal_relaxation_times": -9.18}}, "its_mean_for_equal_paths": {"sign": "The methods disagree on its sign.", "range_across_methods_1e-10_m3_C": 4.7, "as_percent_of_their_mean_size": 260.0, "equal_times_give_the_opposite_sign_in": ["r²SCAN", "PBEsol", "LAK", "r²SCAN with spin–orbit coupling"]}, "from_that_mean": {"HSE06": {"sign": "as of electrons", "Hall_density_1e22_per_cm3": 5.42, "Hall_density_per_atom": 1.32, "Hall_mobility_for_each_nm_of_path_cm2_V_s": 0.39}}, "by_band_in_r²SCAN_for_equal_paths": {"about": "The bands near the Fermi level, upwards in energy, but for those with next to no part. Two that a screw axis sticks together on a face of the zone count as one.", "bands": [{"percent_of_the_conductivity": 0.1, "part_of_the_mean_Hall_coefficient_1e-10_m3_C": 0.135}, {"percent_of_the_conductivity": 56.6, "part_of_the_mean_Hall_coefficient_1e-10_m3_C": 10.2}, {"percent_of_the_conductivity": 43.3, "part_of_the_mean_Hall_coefficient_1e-10_m3_C": -9.18}]}, "magnetoresistance": {"about": "The rise of the resistivity in a field, in % and to no finer than 0.001, for equal paths. It depends only on the field times the path. A mean is over fields and currents along x, y and z. These values have no lab check.", "transverse_mean": {"r²SCAN": {"100 T nm": 2.2, "1000 T nm": 74.0}, "PBEsol": {"100 T nm": 2.1, "1000 T nm": 72.0}, "LAK": {"100 T nm": 2.2, "1000 T nm": 75.0}, "HSE06": {"100 T nm": 1.9, "1000 T nm": 63.0}, "r²SCAN with spin–orbit coupling": {"100 T nm": 3.3, "1000 T nm": 84.0}}, "longitudinal_mean": {"r²SCAN": {"100 T nm": 1.5, "1000 T nm": 27.0}, "PBEsol": {"100 T nm": 1.4, "1000 T nm": 25.0}, "LAK": {"100 T nm": 1.5, "1000 T nm": 28.0}, "HSE06": {"100 T nm": 1.2, "1000 T nm": 25.0}, "r²SCAN with spin–orbit coupling": {"100 T nm": 1.7, "1000 T nm": 26.0}}}, "Fermi_surface": {"r²SCAN": {"rho_lambda_1e-16_ohm_m2": 30.3, "mean_speed_1e5_m_s": 2.75, "ballistic_conductance_1e15_S_m2": {"(001)": 0.25, "(110)": 0.247, "(111)": 0.241}}, "PBEsol": {"rho_lambda_1e-16_ohm_m2": 29.2, "mean_speed_1e5_m_s": 2.69, "ballistic_conductance_1e15_S_m2": {"(001)": 0.26, "(110)": 0.256, "(111)": 0.248}}, "LAK": {"rho_lambda_1e-16_ohm_m2": 29.8, "mean_speed_1e5_m_s": 2.79, "ballistic_conductance_1e15_S_m2": {"(001)": 0.254, "(110)": 0.251, "(111)": 0.245}}, "HSE06": {"rho_lambda_1e-16_ohm_m2": 29.5, "mean_speed_1e5_m_s": 3.09, "ballistic_conductance_1e15_S_m2": {"(001)": 0.257, "(110)": 0.255, "(111)": 0.246}}, "r²SCAN with spin–orbit coupling": {"rho_lambda_1e-16_ohm_m2": 34.7, "mean_speed_1e5_m_s": 2.46, "ballistic_conductance_1e15_S_m2": {"(001)": 0.218, "(110)": 0.215, "(111)": 0.21}}}, "at_0_K": {"Hall_coefficient_1e-10_m3_C": {"r²SCAN": {"equal_mean_free_paths": 3.55, "equal_relaxation_times": -14.0}}, "largest_change_of_a_component_with_finer_meshes_and_sheets_in_r²SCAN": {"equal_mean_free_paths": {"1e-10_m3_C": 0.013, "percent_of_the_largest_component": 0.4}, "equal_relaxation_times": {"1e-10_m3_C": 0.029, "percent_of_the_largest_component": 0.2}}}, "copper_calculated_likewise": {"Hall_coefficient_at_295_K_1e-10_m3_C": {"with_the_phonons'_scattering": {"r²SCAN": -0.399, "PBEsol": -0.389, "RPBE": -0.477}, "equal_mean_free_paths": {"r²SCAN": -0.357, "PBEsol": -0.358, "LAK": -0.35, "HSE06": -0.375}, "equal_relaxation_times": {"r²SCAN": -0.452, "PBEsol": -0.453, "LAK": -0.444, "HSE06": -0.472}}, "transverse_magnetoresistance_at_100_T_nm_percent": {"r²SCAN": 0.027, "PBEsol": 0.027, "LAK": 0.027, "HSE06": 0.028}}, "structure_in_r²SCAN": {"conventional_cell": {"lengths_A": [8.1134, 8.1134, 8.1134], "angles_deg": [90.0, 90.0, 90.0]}, "primitive_vectors_A": [[-4.0567, 4.0567, 4.0567], [4.0567, -4.0567, 4.0567], [4.0567, 4.0567, -4.0567]], "fractional_sites": [["Sr", 0.0, 0.5, 0.5], ["Sr", 0.5, 0.0, 0.5], ["Sr", 0.5, 0.5, 0.0], ["Ir", 0.2496, 0.2496, 0.2496], ["Ir", 0.0, 0.0, 0.7504], ["Ir", 0.0, 0.7504, 0.0], ["Ir", 0.7504, 0.0, 0.0], ["Sn", 0.6147, 0.6147, 0.6147], ["Sn", 0.0, 0.0, 0.3853], ["Sn", 0.0, 0.3853, 0.0], ["Sn", 0.3853, 0.0, 0.0]]}, "notes_on_the_results": {"doubts": ["In HSE06 the program warned of a possible lower state, with a gap or unpaired spins, though true metals can get that warning too. None was searched for.", "The mean Hall coefficient's sign depends on the scattering: r²SCAN's for equal paths is the opposite of that for equal times, and so may be wrong.", "In r²SCAN its bands' parts of the mean Hall coefficient for equal paths nearly cancel, so unequal scattering could change even its sign."]}, "run_times": ["r²SCAN relaxation of the crystal, with a search for lower electronic states, in our DFT code (11 atoms): 316 s on 32 vCPUs (Intel Xeon).", "r²SCAN Fermi sheets at 295 K, with their orbits in a magnetic field, in our DFT code (11 atoms): 361 s on 16 vCPUs (Intel Xeon).", "r²SCAN Fermi sheets at 0 K, with their orbits in a magnetic field, in our DFT code, 2 runs (11 atoms): 74 to 110 s each on 16 vCPUs (Intel Xeon).", "PBEsol Fermi sheets at 295 K, with their orbits in a magnetic field, in our DFT code (11 atoms): 70 s on 16 vCPUs (AMD EPYC).", "LAK Fermi sheets at 295 K, with their orbits in a magnetic field, in our DFT code (11 atoms): 69 s on 16 vCPUs (AMD EPYC).", "HSE06 Fermi sheets at 295 K, with their orbits in a magnetic field, in our DFT code (11 atoms): 310 s on 16 vCPUs (Intel Xeon).", "r²SCAN with spin–orbit coupling Fermi sheets at 295 K, with their orbits in a magnetic field, in our DFT code, in which at least one calculation stopped for want of memory: 171 s on 16 vCPUs (Intel Xeon).", "r²SCAN with spin–orbit coupling Fermi sheets at 295 K, with their orbits in a magnetic field, in our DFT code (11 atoms): 54 s on 16 vCPUs (AMD EPYC).", "r²SCAN with spin–orbit coupling Fermi sheets at 295 K, for the sum over their triangles, in our DFT code (11 atoms): 1,837 s on 16 vCPUs (Intel Xeon)."]}